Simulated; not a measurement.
{"formula": "H4B2O4", "space_group": "P2_1/c", "property": "electric field gradients and quadrupole couplings", "method": {"name": "r²SCAN+rVV10", "program": "dft", "known_error": "In our tests on 74 crystals, 83 quadrupole couplings of various elements lay typically 10% from the measured ones, and within 25% four times in five, though small ones can be far off."}, "notes": ["The gradients are for atoms at rest. Vzz is the tensor's principal value of largest size. A coupling is the size of eQVzz/h, for the isotope's tabulated quadrupole moment Q (Stone, IAEA, INDC(NDS)-0833, 2021). A site's number counts its element's sites in the structure's order.", "Our tests had no ²H. Where water or a CH₃, NH₃ or NH₄ group turns, a measured coupling is an average, and can be far smaller.", "The remaining notes are on the crystal's structure and ground state.", "In a crystal of molecules, the gap in r²SCAN+rVV10 was typically 35 to 45% narrower than by G₀W₀ in our tests."], "caution": "The crystal's structure or ground state is in some doubt; see the notes after the results.", "structure": {"cell": {"a": 7.065, "b": 7.616, "c": 6.786, "beta": 113.33}, "sites": [["H", "4e", 0.0671, 0.2006, 0.0598], ["H", "4e", 0.2038, 0.5655, 0.6979], ["H", "4e", 0.3318, 0.6195, 0.3494], ["H", "4e", 0.3795, 0.1602, 0.8818], ["B", "4e", 0.0787, 0.5767, 0.0863], ["B", "4e", 0.4249, 0.0823, 0.4221], ["O", "4e", 0.0525, 0.7453, 0.5624], ["O", "4e", 0.2474, 0.0556, 0.2429], ["O", "4e", 0.2478, 0.5224, 0.2607], ["O", "4e", 0.4785, 0.2465, 0.9762]], "relaxed_in": "r²SCAN+rVV10", "starting_structure": "a measured one from the Crystallography Open Database"}, "values": {"sites": {"H1": {"Vzz_1e21_V_per_m2": 3.37, "asymmetry": 0.08, "isotope": "2H", "quadrupole_coupling_size_MHz": 0.233, "highest_NQR_line_MHz": 0.179}, "H2": {"Vzz_1e21_V_per_m2": 3.31, "asymmetry": 0.08, "isotope": "2H", "quadrupole_coupling_size_MHz": 0.229, "highest_NQR_line_MHz": 0.176}, "H3": {"Vzz_1e21_V_per_m2": 3.06, "asymmetry": 0.1, "isotope": "2H", "quadrupole_coupling_size_MHz": 0.212, "highest_NQR_line_MHz": 0.164}, "H4": {"Vzz_1e21_V_per_m2": 3.1, "asymmetry": 0.11, "isotope": "2H", "quadrupole_coupling_size_MHz": 0.214, "highest_NQR_line_MHz": 0.166}, "B1": {"Vzz_1e21_V_per_m2": 3.33, "asymmetry": 0.53, "Vzz_axis": "at 90° to its shortest bond (to O)", "isotope": "11B", "quadrupole_coupling_size_MHz": 3.27, "highest_NQR_line_MHz": 1.71}, "B2": {"Vzz_1e21_V_per_m2": 3.33, "asymmetry": 0.54, "Vzz_axis": "at 90° to its shortest bond (to O)", "isotope": "11B", "quadrupole_coupling_size_MHz": 3.27, "highest_NQR_line_MHz": 1.71}, "O1": {"Vzz_1e21_V_per_m2": 9.71, "asymmetry": 0.33, "isotope": "17O", "quadrupole_coupling_size_MHz": 6.01, "highest_NQR_line_MHz": 1.77}, "O2": {"Vzz_1e21_V_per_m2": 9.64, "asymmetry": 0.29, "isotope": "17O", "quadrupole_coupling_size_MHz": 5.97, "highest_NQR_line_MHz": 1.76}, "O3": {"Vzz_1e21_V_per_m2": 9.43, "asymmetry": 0.27, "isotope": "17O", "quadrupole_coupling_size_MHz": 5.83, "highest_NQR_line_MHz": 1.73}, "O4": {"Vzz_1e21_V_per_m2": 9.43, "asymmetry": 0.3, "isotope": "17O", "quadrupole_coupling_size_MHz": 5.84, "highest_NQR_line_MHz": 1.72}}}, "ground_state": {"method": "r²SCAN+rVV10", "program": "dft", "energy_above_hull_meV_per_atom": 187, "magnetic_order": "none"}, "notes_on_the_results": {"notes": ["By Löwdin's projections, B1's p orbital along the axis of Vzz holds 0.45 electrons, and the two across it 0.71 each on average; B2's p orbital along the axis of Vzz holds 0.45 electrons, and the two across it 0.71 each on average. These counts move charge from anions to cations, so they compare only between sites with like neighbours, and to about 0.03 electron. In our tests such counts followed large changes of a gradient, but not always those of about 10%.", "The remaining notes are on the crystal's structure and ground state.", "Its volume ends 7% smaller than in the measured structure from which it began. The calculation leaves out thermal and zero-point expansion.", "Learned potentials relaxed some other structures of this formula and put them higher, and DFT didn't calculate them, so one may still be lower."]}, "run_times": {"this_property": ["r²SCAN+rVV10 single point with electric field gradients (40 atoms, 120 k-points): 9 s on 16 vCPUs (AMD EPYC).", "r²SCAN+rVV10 single point (40 atoms, 120 k-points): 17 s on 16 vCPUs (AMD EPYC).", "Together these used 6.9 vCPU-minutes."]}}